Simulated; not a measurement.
{"formula": "AcBr3", "space_group": "P6_3/m", "property": "lattice thermal conductivity", "of": {"temperature_K": 300}, "method": {"name": "the phonons' Boltzmann equation with three-phonon, four-phonon and isotope scattering, and wave-like tunnelling between branches, on forces from r²SCAN+rVV10", "program": "The DFT code, phono3py 4.13 and FourPhonon 1.3, with our own scripts for the force constants", "known_error": "In our test of r²SCAN near 300 K on 44 crystals that are bonded in three dimensions, it lay typically 13% above single crystals' measured values and 50% above polycrystals', and one in ten was off by a factor of 2."}, "notes": ["The conductivity is a mean over directions, for the perfect lattice as it is at 0 K, whether or not that survives to this temperature.", "The force constants were fitted to the forces in 108 randomly displaced supercells, with Born charges found by perturbation theory with r²SCAN.", "The strongest bonds set the cubic forces' share, which says little of a loosely held atom.", "The carriers' medians are weighted by the heat that each mode carries, and that of the free path needn't be the product of the other two. These medians follow whichever modes still carry the heat, so more scattering can raise them.", "Branches are counted from the lowest at each wavevector.", "The phonons' mesh has 1,377 wavevectors, and a listed mode's share of the heat is that of all its equivalent wavevectors together. The modes nearest Γ also stand for the longer waves that the mesh misses, so their shares, and those of the lowest frequencies, depend on the mesh.", "Tunnelling between branches is in the conductivity, and is left out of the shares of the heat and of the medians.", "Ac is taken as one isotope, and the defects that radioactive decay leaves in a real crystal, which lower its conductivity, are left out.", "Wavevectors q are in the reciprocal axes of the conventional cell.", "The vibrations are calculated without spin–orbit coupling, which can shift them with such heavy atoms.", "The remaining notes are on the crystal's structure and ground state.", "The gap of a halide in r²SCAN+rVV10 is typically 25 to 35% too narrow, by our tests.", "With spin–orbit coupling a gap in r²SCAN+rVV10 is usually too narrow, so it needn't be nearer the real one than the gap without."], "caution": "The crystal's structure or ground state is in some doubt; see the notes after the results.", "values": {"conductivity_W_per_m_K": 1.6, "conductivity_by_axis_W_per_m_K": {"a": 1.3, "b": 1.3, "c": 2.3}, "isotopically_pure_conductivity_W_per_m_K": 1.6, "conductivity_in_100_nm_grains_W_per_m_K": 1.3, "conductivity_by_axis_within_one_100_nm_grain_W_per_m_K": {"a": 0.97, "b": 0.97, "c": 1.9}, "frequency_below_which_heat_is_carried_in_100_nm_grains_cm-1": {"50%": 40, "90%": 109}, "percent_of_heat_by_the_lowest_three_branches_in_100_nm_grains": 69, "lattice_thermal_diffusivity_mm2_per_s": 1.3, "isochoric_heat_capacity_MJ_per_m3_K": 1.22, "heat_carriers": {"median_free_path_nm": 18, "median_speed_km_per_s": 1.5, "median_lifetime_ps": 9.6, "percent_of_heat_capacity_that_carries_half_the_heat": 2.1}, "frequency_below_which_heat_is_carried_cm-1": {"50%": 33, "90%": 103}, "percent_of_heat_by_frequency_cm-1": {"0 to 20": 24, "20 to 40": 35, "40 to 60": 19, "60 to 80": 5, "80 to 100": 6, "100 to 120": 7, "over 120": 4}, "percent_of_heat_by_branch": {"1": 24, "2": 22, "3": 30, "4": 3, "5": 3, "6": 2, "7 to 24": 17}, "modes_that_carry_the_most_heat": [{"branch": 3, "at": "q = (1/9, 0, 1/17)", "equivalent_wavevectors": 12, "frequency_cm-1": 21, "speed_km_per_s": 3.1, "lifetime_ps": 30, "percent_of_heat": 4.0}, {"branch": 3, "at": "q = (1/9, 0, 0)", "equivalent_wavevectors": 6, "frequency_cm-1": 14, "speed_km_per_s": 2.6, "lifetime_ps": 61, "percent_of_heat": 3.6}, {"branch": 1, "at": "q = (1/9, 0, 0)", "equivalent_wavevectors": 6, "frequency_cm-1": 8, "speed_km_per_s": 1.4, "lifetime_ps": 170, "percent_of_heat": 2.7}, {"branch": 1, "at": "q = (1/9, 0, 1/17)", "equivalent_wavevectors": 12, "frequency_cm-1": 10, "speed_km_per_s": 1.5, "lifetime_ps": 84, "percent_of_heat": 2.5}, {"branch": 3, "at": "q = (0, 0, 1/17)", "equivalent_wavevectors": 2, "frequency_cm-1": 13, "speed_km_per_s": 3.1, "lifetime_ps": 110, "percent_of_heat": 2.4}, {"branch": 2, "at": "q = (1/9, 0, 1/17)", "equivalent_wavevectors": 12, "frequency_cm-1": 11, "speed_km_per_s": 1.7, "lifetime_ps": 50, "percent_of_heat": 2.0}, {"branch": 2, "at": "q = (1/9, 0, 0)", "equivalent_wavevectors": 6, "frequency_cm-1": 11, "speed_km_per_s": 2.0, "lifetime_ps": 55, "percent_of_heat": 1.8}, {"branch": 3, "at": "q = (1/9, 0, 2/17)", "equivalent_wavevectors": 12, "frequency_cm-1": 31, "speed_km_per_s": 3.0, "lifetime_ps": 17, "percent_of_heat": 1.7}], "heat_capacity_weighted_anharmonic_linewidth_percent_of_frequency": 1.9, "cubic_forces_at_classical_thermal_displacements_percent_of_harmonic": 19, "four_phonon_percent_of_heat_carrying_phonons_scattering": 6, "tunnelling_percent_of_conductivity": 7}, "structure": {"cell": {"a": 8.08, "c": 4.707}, "sites": [["Ac", "2c", "1/3", "2/3", 0.25], ["Br", "6h", 0.3826, 0.0857, 0.25]], "relaxed_in": "r²SCAN+rVV10", "starting_structure": "a measured one from the Crystallography Open Database"}, "ground_state": {"method": "r²SCAN+rVV10", "program": "dft", "energy_above_hull_meV_per_atom": 0, "magnetic_order": "none"}, "notes_on_the_results": {"notes": ["The conductivity would be 6% higher without four-phonon scattering, and unchanged in the relaxation-time approximation.", "Our own correction for the longest sound waves, which phono3py's mesh samples poorly, gives 8% of the conductivity.", "The grains' walls are taken to scatter every phonon. The conductivity in grains includes 0.12 W/(m K) of tunnelling, which was calculated again with the walls' scattering added to the modes' widths. The values by axis within one grain include tunnelling.", "Tunnelling isn't calculated again for the mean values without four-phonon scattering and with one isotope of each element, but is held at 0.12 W/(m K).", "By the fitted force constants, the lowest optical mode at Γ is 59 cm⁻¹, moving the atoms mostly along c, with 87% of its kinetic energy on Ac and 13% on Br; and the lowest mode of the waves that double the cell, at M, is 22 cm⁻¹, moving the atoms mostly perpendicular to c, with 52% of its kinetic energy on Ac and 48% on Br. Under 40 cm⁻¹ the fit can be off by tens of cm⁻¹, and can hide a weak instability. A mode can be low because its atoms are heavy, so these shares needn't show which atom is held most loosely.", "A separate calculation of its harmonic spectrum, by frozen waves, found no imaginary mode at its own wavevectors.", "The remaining notes are on the crystal's structure and ground state.", "Only estimates put some other structures of this formula higher, so one may still be lower. They rest partly on a stored DFT result in the DFT code's r²SCAN+D4, shifted by a fit to the scale of the DFT code's r²SCAN+rVV10, and partly on a structure that a learned potential relaxed, and DFT didn't."]}, "run_times": {"this_property": ["Drawing of randomly displaced supercells: 1 s on 4 vCPUs (Intel Xeon).", "r²SCAN+rVV10 single point, 40 runs: from 34 s (24 atoms, 12 k-points) to 62 s (40 atoms, 2×2×2 k-mesh) on 16 vCPUs (AMD EPYC), summing to 32 min.", "r²SCAN+rVV10 single point, 72 runs: from 75 s (24 atoms, 4 k-points) to 4.5 min (40 atoms, 2 k-points) on 4 vCPUs, summing to 2.7 h.", "r²SCAN DFPT permittivity and Born charges with their ground state (8 atoms, 45 k-points, 96-point k-mesh for the field's response in a reduced basis, 640-point k-mesh for the sum of the electric susceptibility): 3.0 min on 4 vCPUs (AMD EPYC).", "phono3py and FourPhonon, phonon Boltzmann transport with three-phonon scattering and randomly sampled four-phonon processes, after a fit of force constants to given forces (8 atoms, 1,377 three-phonon q-points): 5.0 min on 16 vCPUs (Intel Xeon).", "Together these used 21 vCPU-hours."]}}